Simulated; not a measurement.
{"formula": "Ca4N2Te", "space_group": "Cmcm", "property": "band gap under pressure", "method": {"name": "r²SCAN, from cells of slightly less and more volume with the shape and atoms relaxed, at 0 K", "program": "dft", "known_error": "In our tests of r²SCAN on nine mostly stiff crystals without moments, the gap's dE/d ln V was on average 1.0 eV from the measured one and its dE/dP 7 meV per GPa, though a soft crystal's error per GPa can be many times that."}, "notes": ["The slopes leave out spin–orbit coupling, which can change them."], "caution": "Some of these results are doubtful; see the notes after them.", "values": {"gap_slope_with_pressure_meV_per_GPa": -10.2, "gap_slope_with_log_volume_eV": 0.62, "least_direct_gap_slope_with_log_volume_eV": 0.23, "hydrostatic_bulk_modulus_GPa": 60.5}, "structure": {"cell": {"a": 3.84, "b": 12.385, "c": 12.521}, "sites": [["Ca", "4a", 0, 0, 0], ["Ca", "4c", 0, 0.4212, 0.25], ["Ca", "8f", 0, 0.2596, 0.5946], ["N", "8f", 0, 0.3607, 0.0674], ["Te", "4c", 0, 0.1109, 0.25]], "relaxed_in": "r²SCAN", "starting_structure": "a calculated one from the Alexandria database"}, "ground_state": {"method": "r²SCAN", "program": "dft", "energy_above_hull_meV_per_atom": 103, "band_gap_eV": 1.08, "band_gap_with_spin_orbit_eV": 1.07, "magnetic_order": "none"}, "notes_on_the_results": {"notes": ["With 2% less and more volume (steps of 0.02 in ln V), and the shape and atoms relaxed, the pressure changes by +1.26 and −1.16 GPa, which is a bulk modulus of 60.5 GPa. Each 1% of volume changes a by 0.34%, b by 0.40% and c by 0.27%.", "The r²SCAN gap changes by −14 meV when squeezed and by +11 meV when stretched, so dE/d ln V is 0.62 eV and dE/dP is −10.2 meV per GPa.", "The least direct gap changes by −6 meV when squeezed and by +3 meV when stretched, so its dE/d ln V is 0.23 eV and its dE/dP is −3.8 meV per GPa. The two sides differ, so that slope is rough.", "A slope of under 1 eV in the volume is within the method's error, so even its sign is unsure.", "The remaining notes are on the crystal's structure and ground state.", "Without spin–orbit coupling, a narrow gap in r²SCAN of a compound of Sb, Te, Hg or Tl can be too wide as well as too narrow."]}, "run_times": {"this_property": ["r²SCAN relaxation in a fixed cell, 6 runs (14 atoms, 180 k-points): from 10 s (2 steps) to 16 s (4 steps) on 16 vCPUs (AMD EPYC), summing to 79 s.", "r²SCAN single point with band energies, 3 runs (14 atoms, 40 k-points, bands at 31 k-points): 16 to 21 s each on 4 vCPUs (AMD EPYC), summing to 57 s.", "Together these used 25 vCPU-minutes."]}}